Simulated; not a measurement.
{"formula": "Na2SrOsO6", "space_group": "P2_1/c", "property": "electric field gradients and quadrupole couplings", "method": {"name": "r²SCAN", "program": "dft", "known_error": "These runs use's own PAW data, which differ from the ground state's."}, "notes": ["The gradients are for atoms at rest. Vzz is the tensor's principal value of largest size. A coupling is the size of eQVzz/h, for the isotope's tabulated quadrupole moment Q (Stone, IAEA, INDC(NDS)-0833, 2021). A site's number counts its element's sites in the structure's order.", "Spin–orbit coupling is left out, which can move the gradients at and beside Os. In our tests it moved some heavy elements' by next to nothing, and Bi's in Bi₂Se₃ by over half.", "We haven't compared a gradient at Os with measurement, so the known error doesn't cover it.", "The remaining notes are on the crystal's structure and ground state.", "The gap in r²SCAN is typically 20 to 30% too narrow, by our tests."], "values": {"sites": {"Na": {"Vzz_1e21_V_per_m2": -0.88, "asymmetry": 0.59, "isotope": "23Na", "quadrupole_coupling_size_MHz": 2.22, "highest_NQR_line_MHz": 1.17}, "Sr": {"Vzz_1e21_V_per_m2": -6.52, "asymmetry": 0.67, "isotope": "87Sr", "quadrupole_coupling_size_MHz": 48.1, "highest_NQR_line_MHz": 7.71}, "Os": {"Vzz_1e21_V_per_m2": -4.28, "asymmetry": 0.38, "Vzz_axis": "towards a neighbouring O", "isotope": "189Os", "quadrupole_coupling_size_MHz": 89.0, "highest_NQR_line_MHz": 45.5}, "O1": {"Vzz_1e21_V_per_m2": 1.92, "asymmetry": 0.73, "isotope": "17O", "quadrupole_coupling_size_MHz": 1.19, "highest_NQR_line_MHz": 0.33}, "O2": {"Vzz_1e21_V_per_m2": 2.58, "asymmetry": 0.4, "isotope": "17O", "quadrupole_coupling_size_MHz": 1.6, "highest_NQR_line_MHz": 0.466}, "O3": {"Vzz_1e21_V_per_m2": 2.83, "asymmetry": 0.1, "isotope": "17O", "quadrupole_coupling_size_MHz": 1.75, "highest_NQR_line_MHz": 0.524}}}, "structure": {"cell": {"a": 5.593, "b": 5.93, "c": 9.835, "beta": 124.3}, "sites": [["Na", "4e", 0.2264, 0.0468, 0.7343], ["Sr", "2a", 0, 0, 0], ["Os", "2d", 0.5, 0, 0.5], ["O", "4e", 0.1834, 0.1567, 0.4608], ["O", "4e", 0.2765, 0.7407, 0.42], ["O", "4e", 0.3994, 0.0712, 0.2904]], "relaxed_in": "r²SCAN", "starting_structure": "a calculated one from the Alexandria database"}, "ground_state": {"method": "r²SCAN", "program": "dft", "energy_above_hull_meV_per_atom": 24, "magnetic_order": "none"}, "notes_on_the_results": {"notes": ["By Löwdin's projections in the DFT code, Os's d orbitals hold 5.34 electrons, and dxy + dx²−y² − (dxz + dyz)/2 − dz² is +0.01, with z along the axis of Vzz. These counts move charge from anions to cations, so they compare only between sites with like neighbours, and to about 0.03 electron. A positive imbalance makes Vzz more positive, but uneven p orbitals, which aren't counted, often outweigh it."]}, "run_times": {"this_property": ["r²SCAN single point with electric field gradients (20 atoms, 150 k-points): 20 s on 4 vCPUs (Intel Xeon).", "r²SCAN single point (20 atoms, 150 k-points): 13 s on 16 vCPUs (AMD EPYC).", "Together these used 4.8 vCPU-minutes."]}}